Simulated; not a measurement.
{"formula": "CoAl3O6", "space_group": "R3", "property": "second-order optical susceptibility", "method": {"name": "r²SCAN perturbation theory to third order, for the electrons at low frequency with the ions held, on the structure from r²SCAN+U (U = 2.3 eV on Co)", "program": "The DFT code, with our own scripts for the figures over directions", "known_error": "In our tests on 17 crystals with gaps over 1.5 eV in r²SCAN, a main entry was typically 15% from the one measured with infrared light and at worst 3 times it, in NaNO₂, and small entries were far rougher."}, "notes": ["The response has local fields but no excitons, and keeps r²SCAN's own gap, which is about 2.5 eV on its k-mesh, though a mesh can miss the band edges.", "d is half of χ⁽²⁾, in Voigt's notation with x along a and z along c. Symmetry, and Kleinman's at low frequency, gives the entries that aren't listed, and all change sign in the inverted crystal.", "A powder's d is Kurtz and Perry's root mean square over orientations, which ignores phase matching. The largest d is a size, without its sign.", "Miller's ratio is the powder's d over the cube of the mean linear susceptibility.", "The remaining notes are on the crystal's structure and ground state.", "In a compound of low-spin Fe, Co or Ni without moments, the gap in r²SCAN+U can be too wide as well as too narrow."], "values": {"powder_d_pm_per_V": 5.36, "largest_d_with_pump_and_harmonic_polarised_alike_pm_per_V": 9.44, "light_polarised_for_that_d": "along c", "d_pm_per_V": {"d33": 9.44, "d22": -4.03, "d11": 3.12, "d31": 0.11}, "refractive_indices_for_light_polarised": {"across c": 2.037, "along c": 2.034}, "miller_ratio_pm_per_V": 0.172}, "structure": {"cell": {"a": 4.764, "c": 12.998}, "sites": [["Co", "3a", 0, 0, 0], ["Al", "3a", 0, 0, 0.199], ["Al", "3a", 0, 0, 0.4934], ["Al", "3a", 0, 0, 0.6947], ["O", "9b", 0.0267, 0.6692, 0.7626], ["O", "9b", 0.0315, 0.3612, 0.2616]], "relaxed_in": "r²SCAN+U (U = 2.3 eV on Co)", "starting_structure": "a calculated one, made by putting other elements into a structure from the Materials Project or the Crystallography Open Database and relaxing it with the learned potential PET-OMat"}, "ground_state": {"method": "r²SCAN+U", "program": "dft", "energy_above_hull_meV_per_atom": 23, "magnetic_order": "none"}, "notes_on_the_results": {"notes": ["The third order and the refractive indices are calculated without the U, so their gap is usually narrower than the ground state's, and the electrons' response may be too large. With the U the electrons' mean linear susceptibility is 3.02, against 3.15 without it, which by Miller's rule would multiply χ⁽²⁾ by about 0.88. The tests that give the known error had no crystal that needs a U."]}, "run_times": {"this_property": ["r²SCAN DFPT Raman tensors and χ⁽²⁾ with their ground state (10 atoms, 4×4×4 k-mesh, further k-points of its own for the field's response): 41 s on 16 vCPUs (Intel Xeon)."]}}